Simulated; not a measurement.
{"formula": "HgIn4P4S", "space_group": "R3m", "property": "point defect", "of": {"defect": "Eu on Hg's site"}, "method": {"name": "HSE06 supercell at one k-point, with the atoms held where r²SCAN+rVV10 left them after a search in PBEsol, and corrected for its size", "program": "VASP 6.6.1, with our DFT code for the band gap and the permittivities, and pydefect 0.10.1 for the correction", "known_error": "Levels of a 4f shell weren't checked against measurement, but in r²SCAN Eu's lay 1.1 and 2.9 eV nearer the valence band, in two crystals, than an empirical model of spectra puts them."}, "notes": ["Charges from +1 to −1 were calculated, in a supercell of 70 atoms whose images lie 11.0 Å apart. There, at one mean-value k-point, away from Γ, VASP relaxed ten defect structures with PBEsol, and then, with r²SCAN+rVV10, the best at each charge that the defect held. A relaxation stops, often at its first step in the second functional, once it is predicted to gain under 4 meV more in the first or 8 meV in the second, and that gain is counted. One that runs out of steps may have up to 50 meV left. The size correction (after Kumagai and Oba) uses a static permittivity of 13.1 to 15.1 by axis.", "VASP then ran HSE06 on one of the defect's structures and on the perfect cell, with the atoms held. Those are the states that were stable in r²SCAN or might become so, with any other spin that lay lowest in PBEsol but that neither of the two could hold, and the hybrid hasn't tested any other charge. The valence-band top is the perfect cell's highest level, moved by r²SCAN's step from its k-point to the true top, and the gap of 1.2 eV is HSE06's by our DFT code. These values leave out spin–orbit coupling, which narrows the ground state's gap by 0.04 eV.", "Where Eu has a partly filled d or f shell, its levels are less sure, since its structures and spins come from semilocal functionals, and a hybrid too can misplace such a shell. Spin–orbit coupling is left out, though it is strong in the f shell of Eu.", "Each charge's spin was set by Hund's rule. Only the nearest neighbours are listed, so longer bonds may be left out.", "The remaining notes are on the crystal's structure and ground state.", "Without spin–orbit coupling, a narrow gap in r²SCAN+rVV10 of a compound of Sb, Te, Hg or Tl can be too wide as well as too narrow."], "values": {"host_band_gap_eV": 1.17, "stable_charges": [0], "transition_levels": []}, "structure": {"cell": {"a": 4.158, "c": 51.099}, "sites": [["Hg", "3a", 0, 0, 0], ["In", "3a", 0, 0, 0.1974], ["In", "3a", 0, 0, 0.3976], ["In", "3a", 0, 0, 0.5969], ["In", "3a", 0, 0, 0.7975], ["P", "3a", 0, 0, 0.0481], ["P", "3a", 0, 0, 0.2474], ["P", "3a", 0, 0, 0.4477], ["P", "3a", 0, 0, 0.8475], ["S", "3a", 0, 0, 0.6455]], "relaxed_in": "r²SCAN+rVV10", "starting_structure": "a calculated one, made by putting other elements into a structure from the Materials Project or the Crystallography Open Database and relaxing it with the learned potential PET-OMat"}, "ground_state": {"method": "r²SCAN+rVV10", "program": "our DFT code", "energy_above_hull_meV_per_atom": 26, "magnetic_order": "none"}, "notes_on_the_results": {"notes": ["The defect is neutral at every Fermi level, with no level found in the gap. No positive state was found to be stable in the gap. No negative state was found to be stable in the gap.", "Counting from the valence-band top, the study from r²SCAN+rVV10's energies, in the same gap, has no level in the gap.", "At a charge of 0, with seven unpaired electrons and 99% of the atoms' spin on one Eu, it has 3 S at 2.77 Å and 1 P at 2.86 Å, where Hg had 1 P at 2.46 Å and 3 S at 2.63 Å, and lies 0.4 Å off the site."]}, "run_times": {"this_property": ["Our DFT code, r²SCAN single point, 2 runs (10 atoms): 12 s (49 k-points) and 19 s (196 k-points) on 4 vCPUs (AMD EPYC).", "Our DFT code, r²SCAN single point with band energies, 2 runs (10 atoms, 121 k-points): 11 s (bands at 3 k-points) and 28 s (bands at 72 k-points) on 4 vCPUs (AMD EPYC).", "Our DFT code, HSE06 single point with band energies (10 atoms, 100 k-points, bands at 1 k-point): 29 min on 16 vCPUs (AMD EPYC).", "Our DFT code, r²SCAN single point with band energies (10 atoms, 100 k-points, bands at 4 k-points): 9 s on 4 vCPUs (AMD EPYC).", "Our DFT code, r²SCAN DFPT Γ-point phonons, permittivity and Born charges with their ground state (10 atoms, 121 k-points, 800-point k-mesh for the density and further k-points of its own for the field's response): 1.8 min on 16 vCPUs (AMD EPYC).", "pydefect, finite-size charge corrections, 8 runs: 2 to 6 s each on 4 vCPUs, summing to 28 s.", "Its runs, timed or not, include those on the perfect crystal, and the semilocal search for the defect's structures."]}}